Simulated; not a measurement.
{"formula": "CrB2", "space_group": "P6/mmm", "property": "relaxed structure and ground state", "method": {"name": "optB88-vdW", "program": "VASP 6.6.1", "in_general": "The crystal is relaxed with density functional theory in VASP, a plane-wave PAW code, using optB88-vdW, a nonlocal van der Waals functional, with spin. DFT starts from a learned potential's guess (PET-MAD or PET-OMat) where that lies near the starting structure, and from the starting structure too where the guess goes far. A few collinear magnetic orders are tried wherever a moment survives, and the relaxation keeps the starting symmetry unless such an order lowers it. All this is at 0 K, for perfectly ordered crystals, without zero-point energy, spin–orbit coupling or a Hubbard U. VASP gives the energies, forces and stresses, and our own optimiser moves the atoms and the cell, with the stress corrected for the finite cutoff.", "caveats": ["This functional's exchange is a GGA's, which makes a magnetic insulator's gap far too narrow, or closes it. In our test rev-vdW-DF2 gave NiCl₂ 1.0 eV, where HSE06 gave 4.2."]}, "notes": ["This functional's exchange is a GGA's, which makes a magnetic insulator's gap far too narrow, or closes it. In our test rev-vdW-DF2 gave NiCl₂ 1.0 eV, where HSE06 gave 4.2."], "caution": "Some of these results are doubtful; see the notes after them.", "values": {"volume_Å3_per_atom": 7.73, "density_g_per_cm3": 5.27, "formation_energy_eV_per_atom": -0.317, "band_gap_eV": 0.0, "magnetic_order": "antiferromagnetic", "net_spin_moment_μB_per_formula_unit": 0.0, "largest_atomic_spin_moment_μB": 1.24}, "structure": {"cell": {"a": 2.953, "c": 3.072}, "sites": [["Cr", "1a", 0, 0, 0], ["B", "2d", "1/3", "2/3", 0.5]], "relaxed_in": "optB88-vdW", "starting_structure": "a measured one from the Crystallography Open Database", "before_relaxation": {"space_group": "P6/mmm", "cell": {"a": 2.97, "c": 3.07}, "sites": [["Cr", "1a", 0, 0, 0], ["B", "2d", "1/3", "2/3", 0.5]]}}, "measured": ["Measured at an unlisted temperature: a = 2.970 Å and c = 3.070 Å (Post et al., Acta Metallurgica, 1954; COD 1510641). The relaxed volume is 1.1% smaller."], "notes_on_the_results": {"notes": ["Relaxed CrB₂: space group P6/mmm, 3 atoms in the primitive cell, 7.73 Å³ per atom, 5.27 g/cm³", "Neighbours: Cr has 12 B at 2.29 Å and 8 Cr (6 at 2.95 and 2 at 3.07 Å). B has 3 B at 1.71 Å and 6 Cr at 2.29 Å.", "Formation energy: −0.317 eV per atom, from antiferromagnetic bcc Cr (space group Im-3m) and α-rhombohedral B (space group R-3m).", "Magnetism: antiferromagnetic, with no net moment. Spins are opposed in 2/3 of the Cr–Cr pairs at 2.95 Å and in none at 3.07 Å. The spins form (110) layers 1.5 Å apart, two up and two down. The moments within atomic spheres, whose radii are about 0.4 of each atom's shortest bond and so grow with it, are Cr ±1.24 μB.", "This is the lowest state found from 13 collinear starts. On the structure relaxed from parallel spins, rougher runs with fewer k-points give the states these energies in meV per Cr, by the share of Cr–Cr pairs that are opposed: this order (2/3 at 2.96 Å, none at 3.05 Å and 1/3 at 5.12 Å), −45; 2/3 at 2.96 Å, none at 3.05 Å and 2/3 at 5.12 Å, −40; parallel, 0; 1/3 at 2.96 Å, all at 3.05 Å and 2/3 at 5.12 Å, +5.1. With each relaxed and with the full k-points, this state lies 47 meV per Cr below parallel spins. The list leaves out further states, from +9.4 up.", "By our own fit to the orders' energies, the couplings compete. So a non-collinear order, which this search leaves out, is likely to be lower.", "Band gap (optB88-vdW): none, so it is a metal. The density of states at the Fermi level, averaged over about 0.1 eV, is 0.48 per eV per atom."]}, "run_times": {"this_calculation": ["VASP, optB88-vdW single point, 22 runs: from 10 s (3 atoms, 11×11×11 k-mesh, light settings) to 7.3 min (12 atoms, 1,700 k-points, spin-polarised) on 16 vCPUs, summing to 26 min.", "The learned potential PET-OMat, finite-difference Hessian to precondition DFT's relaxation, 8 runs: from 9 s (3 atoms) to 15 s (6 atoms) on 4 vCPUs, summing to 85 s.", "VASP, optB88-vdW relaxation, 8 runs (spin-polarised): from 69 s (6 atoms, 500 k-points, 3 steps) to 18 min (12 atoms, 1,700 k-points, 3 steps) on 16 vCPUs, summing to 35 min.", "VASP, optB88-vdW single point with band energies (12 atoms, 1,700 k-points, bands at 220 k-points, spin-polarised): 7.3 min on 16 vCPUs (AMD EPYC).", "Together these used 18 vCPU-hours."]}}